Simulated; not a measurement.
{"formula": "Si", "space_group": "P6_3/mmc", "property": "thermal expansion", "method": {"name": "the quasi-harmonic approximation to first order (Grüneisen's relation), by finite displacements in r²SCAN", "program": "The DFT code for the forces and stresses, with our own scripts for the phonons and their sums", "known_error": "In our test of r²SCAN on 31 insulators without moments, mostly simple and all bonded in three dimensions, the mean coefficient near 300 K was typically 9% from the measured one, and nine in ten were within 20%, while the seven whose axes were compared, all uniaxial, were typically 1 × 10⁻⁶/K off along an axis and 4 at worst, which a crystal that expands more may exceed."}, "notes": ["The phonons are frozen waves at 14 special wavevectors, in supercells of up to 24 atoms, with the crystal pulled and pushed by up to 0.8%.", "The modes and the stiffness are kept as at 0 K, so above 300 K a real crystal's coefficient usually rises further than these do.", "The full quasi-harmonic approximation, which lets the crystal soften as it swells and here, as a simplification, takes each frequency as a straight line in the strain, tends to overshoot in insulators.", "The listed modes are at the volume of 0 K, and their Grüneisen parameters are for pressure from all sides. A single mode's is less sure than a group's, above all at a low frequency.", "Left out are defects, melting and other changes of phase, and any anharmonicity beyond the modes' shift with strain.", "A mean coefficient is over the directions, and at one temperature unless a range is named. The bulk moduli are Reuss's bound. Those at 0 and 300 K are the static lattice's at those temperatures' volumes, so they have only the softening that comes from swelling. The modes are grouped by frequency, and their Grüneisen parameters are weighted by heat capacity. Those, the thermal pressures and any compliances are at the volume of 0 K with zero-point motion, and the mean coefficient is the thermal pressure over three times the modulus there.", "Wavevectors q are in the reciprocal axes of the conventional cell."], "caution": "The crystal's structure or ground state is in some doubt; see the notes after the results.", "structure": {"cell": {"a": 3.833, "c": 6.341}, "sites": [["Si", "4f", "1/3", "2/3", 0.0631]], "relaxed_in": "r²SCAN", "starting_structure": "a calculated one from the Materials Project"}, "values": {"mean_linear_expansion_at_300_K_1e-6_per_K": 2.8, "expansion_by_axis_at_300_K_1e-6_per_K": {"a": 2.7, "b": 2.7, "c": 2.9}, "thermal_pressure_by_axis_at_300_K_MPa_per_K": {"a": 0.77, "b": 0.77, "c": 0.84}, "compliances_at_0_K_per_TPa": {"S11 + S12": 4.22, "S13": -0.66, "S33": 4.69}, "mean_linear_expansion_by_temperature_1e-6_per_K": {"100 K": -0.3, "200 K": 1.6, "300 K": 2.8, "400 K": 3.4, "500 K": 3.7, "700 K": 4.0, "1000 K": 4.2, "1300 K": 4.2}, "mean_linear_expansion_from_300_to_1000_K_1e-6_per_K": 3.8, "fully_quasi_harmonic_expansion_at_300_K_1e-6_per_K": 2.8, "mean_gruneisen_parameter_at_300_K": 0.49, "mean_frequency_by_third_of_the_modes_cm-1": {"lowest": 158, "middle": 365, "highest": 478}, "gruneisen_parameter_by_third_of_the_modes": {"lowest": -0.5, "middle": 1.0, "highest": 1.3}, "part_of_mean_expansion_by_third_of_the_modes_1e-6_per_K": {"lowest": -1.1, "middle": 1.9, "highest": 2.0}, "thermal_pressure_at_300_K_MPa_per_K": 0.79, "zero_point_swelling_percent_of_volume": 0.48, "volume_at_300_K_Å3_per_atom": 20.28, "density_at_300_K_g_per_cm3": 2.3, "static_bulk_modulus_GPa": 97, "bulk_modulus_at_0_K_GPa": 95, "bulk_modulus_at_300_K_GPa": 95, "heat_capacity_at_constant_pressure_at_300_K_J_per_K_mol_atoms": 19.9, "specific_heat_at_300_K_J_per_g_K": 0.707, "calculated_wavevectors": [{"at": "q = (0, 0, 1/6)", "percent_of_zone": 1.9, "modes_as_cm-1_and_gruneisen_parameter": [[41, -0.2], [41, -0.2], [85, 1.1], [110, -1.5], [110, -1.5], [353, 0.84], [435, 1.19], [492, 1.19], [492, 1.19], [508, 1.01], [508, 0.98], [508, 0.98]]}, {"at": "A", "percent_of_zone": 0.9, "modes_as_cm-1_and_gruneisen_parameter": [[95, -0.8], [95, -0.8], [95, -0.8], [95, -0.8], [239, 1.06], [239, 1.06], [483, 1.03], [483, 1.03], [498, 1.09], [498, 1.09], [498, 1.09], [498, 1.09]]}, {"at": "q = (1/6, 0, 1/6)", "percent_of_zone": 11.1, "modes_as_cm-1_and_gruneisen_parameter": [[88, -0.2], [94, 0.0], [134, -1.1], [162, 1.0], [179, -0.11], [326, 0.78], [417, 1.31], [477, 1.27], [484, 1.24], [495, 1.06], [496, 1.09], [500, 1.01]]}, {"at": "q = (1/6, 0, 1/2)", "percent_of_zone": 5.6, "modes_as_cm-1_and_gruneisen_parameter": [[122, -0.6], [122, -0.6], [157, 0.1], [157, 0.1], [239, 1.0], [239, 1.0], [463, 1.15], [463, 1.15], [483, 1.17], [483, 1.17], [492, 1.12], [492, 1.12]]}, {"at": "q = (1/3, 0, 1/6)", "percent_of_zone": 11.1, "modes_as_cm-1_and_gruneisen_parameter": [[116, -0.9], [137, -0.4], [148, -1.5], [219, -0.35], [272, 0.92], [343, 1.04], [393, 1.25], [463, 1.42], [468, 1.25], [470, 1.21], [484, 1.19], [493, 1.21]]}, {"at": "q = (1/3, 0, 1/2)", "percent_of_zone": 5.6, "modes_as_cm-1_and_gruneisen_parameter": [[140, -1.0], [140, -1.0], [163, -0.5], [163, -0.5], [316, 0.94], [316, 0.94], [443, 1.19], [443, 1.19], [470, 1.31], [470, 1.31], [479, 1.23], [479, 1.23]]}, {"at": "q = (1/2, 0, 1/6)", "percent_of_zone": 5.6, "modes_as_cm-1_and_gruneisen_parameter": [[120, -1.4], [147, -1.9], [167, -0.3], [205, -0.49], [328, 0.67], [357, 1.18], [410, 0.96], [426, 1.32], [460, 1.48], [463, 1.52], [482, 1.23], [489, 1.24]]}, {"at": "L", "percent_of_zone": 2.8, "modes_as_cm-1_and_gruneisen_parameter": [[142, -1.4], [142, -1.4], [155, -0.9], [155, -0.9], [376, 0.66], [376, 0.66], [418, 1.4], [418, 1.4], [467, 1.36], [467, 1.36], [472, 1.3], [472, 1.3]]}, {"at": "q = (1/6, 1/6, 1/6)", "percent_of_zone": 11.1, "modes_as_cm-1_and_gruneisen_parameter": [[124, -0.4], [146, 0.0], [177, -0.53], [210, -0.3], [228, 0.94], [319, 0.98], [397, 1.25], [465, 1.38], [470, 1.09], [476, 1.4], [485, 1.17], [488, 1.15]]}, {"at": "q = (1/6, 1/6, 1/2)", "percent_of_zone": 5.6, "modes_as_cm-1_and_gruneisen_parameter": [[161, -0.3], [161, -0.3], [169, -0.3], [169, -0.3], [277, 0.97], [277, 0.97], [449, 1.13], [449, 1.13], [471, 1.29], [471, 1.29], [476, 1.26], [476, 1.26]]}, {"at": "q = (1/3, 1/6, 1/6)", "percent_of_zone": 22.2, "modes_as_cm-1_and_gruneisen_parameter": [[159, -0.4], [174, -0.25], [193, -0.65], [209, -0.43], [296, 0.86], [349, 0.97], [375, 1.24], [428, 1.17], [462, 1.5], [464, 1.49], [477, 1.3], [485, 1.25]]}, {"at": "q = (1/3, 1/6, 1/2)", "percent_of_zone": 11.1, "modes_as_cm-1_and_gruneisen_parameter": [[150, -0.9], [150, -0.9], [191, -0.37], [191, -0.37], [343, 0.85], [343, 0.85], [418, 1.19], [418, 1.19], [464, 1.38], [464, 1.38], [470, 1.38], [470, 1.38]]}, {"at": "q = (1/3, 1/3, 1/6)", "percent_of_zone": 3.7, "modes_as_cm-1_and_gruneisen_parameter": [[187, -0.4], [187, -0.4], [209, -0.22], [228, -0.51], [322, 1.03], [322, 1.03], [384, 1.23], [384, 1.23], [463, 1.55], [465, 1.43], [465, 1.43], [488, 1.28]]}, {"at": "H", "percent_of_zone": 1.9, "modes_as_cm-1_and_gruneisen_parameter": [[146, -1.1], [146, -1.1], [223, -0.32], [223, -0.32], [365, 0.74], [365, 0.74], [382, 1.43], [382, 1.43], [460, 1.41], [460, 1.41], [471, 1.43], [471, 1.43]]}]}, "measured": ["Measured on Si (Fd-3m): Grüneisen parameter 0.466 (295 K, from compiled thermal expansion).", "Measured on Si (Fd-3m): Grüneisen parameter 0.44 (single crystal, 300 K).", "Measured on Si (Fd-3m): Grüneisen parameter 0.46 (thermal Grüneisen parameter).", "Measured on Si (diamond structure, Fd-3m): bulk modulus 102 GPa (single crystal).", "Measured on Si (diamond, Fd-3m): bulk modulus 98.8 GPa.", "Measured on Si (Fd-3m): bulk modulus 97.83 GPa (single crystal, from elastic constants).", "Measured on Si (Fd-3m): density 2329 kg/m³, or 2.329 g/cm³ (293 K).", "Measured on Si (phase not stated): density 2.33 g/cm³ (77 K).", "Measured on Si (diamond type, Fd-3m): density 2.33 g/cm³.", "Measured on Si (diamond, Fd-3m): heat capacity 20 J/(mol K) (300 K).", "Measured on Si (Fd-3m): heat capacity 20 J/(mol K), or 20 J/(K·mol of atoms) (300 K).", "Measured on Si (Fd-3m): heat capacity 19.9 J/(mol K) (300 K).", "Measured on Si (phase not stated): linear thermal expansion coefficient 2.6 10⁻⁶/K (thermally oxidized Si substrate).", "Measured on Si (diamond structure, Fd-3m): linear thermal expansion coefficient 2.6 10⁻⁶/K (298 K).", "Measured on Si (cubic, Fd-3m): linear thermal expansion coefficient 2.56 10⁻⁶/K (300 K).", "Measured on Si (fcc, Fd-3m): linear thermal expansion coefficient 2.5 10⁻⁶/K (293 K).", "Measured on Si (Fd-3m): linear thermal expansion coefficient 2.7 10⁻⁶/K (polycrystal, 298 K, polysilicon).", "Measured on Si (diamond cubic, Fd-3m): linear thermal expansion coefficient 2.5 10⁻⁶/K (298 K).", "Measured on Si (phase not stated): linear thermal expansion coefficient 2.6 10⁻⁶/K (silicon die, TMA).", "Measured on Si (Fd-3m): volume 20.02 Å³/atom (diffraction).", "Measured on Si (Fd-3m): volume 20.02 Å³/atom (300 K, diffraction)."], "ground_state": {"method": "r²SCAN", "program": "dft", "energy_above_hull_meV_per_atom": 13, "magnetic_order": "none"}, "notes_on_the_results": {"notes": ["As a check, a set that samples the zone more coarsely (8 special wavevectors, in supercells of up to 24 atoms) gives a mean coefficient of 2.9 × 10⁻⁶/K and a mean Grüneisen parameter of 0.51, both at 300 K. Along an axis the two sets' coefficients differ by up to 0.2 × 10⁻⁶/K. Both sets were chosen by the learned potentials PET-OMAD and PET-MAD, which give 1.2 and 4.1 × 10⁻⁶/K for the mean coefficient at 300 K, on structures that the potentials relaxed and DFT didn't.", "In the coarser set of wavevectors, the Grüneisen parameters of the groups of modes differ by up to 0.09, and their mean frequencies by up to 1%.", "Modes with a negative Grüneisen parameter, which stiffen as the crystal swells, take 1.2 × 10⁻⁶/K from the mean coefficient, which is 31% of what the rest adds. In the coarser set that share is 28%. They lie at 155 cm⁻¹ on average.", "In DFT the crystal has no imaginary mode at the wavevectors that were calculated for these numbers, near the volume that zero-point motion gives it. It is stable throughout the zone in the learned potentials PET-OMAD, PET-MAD and PET-OMat, on structures that the potentials relaxed and DFT didn't.", "A separate calculation of its harmonic spectrum, by frozen waves, found no imaginary mode at its own wavevectors.", "The remaining notes are on the crystal's structure and ground state.", "Another structure of this formula, a measured one (COD 4104917) in space group Fd-3m, lies 13 meV per atom below the crystal.", "At its size, the gap in r²SCAN is typically 20 to 40% too narrow, by our tests, and can be under half the real one."]}, "run_times": {"this_property": ["The learned potential PET-OMAD, relaxation, and quasi-harmonic phonons in supercells (4-atom unit cell): 65 s on 4 vCPUs (AMD EPYC).", "The learned potential PET-MAD, relaxation, and quasi-harmonic phonons in supercells (4-atom unit cell): 88 s on 4 vCPUs (AMD EPYC).", "The learned potential PET-OMat, relaxation, and quasi-harmonic phonons in supercells (4-atom unit cell): 69 s on 4 vCPUs (AMD EPYC).", "r²SCAN single point, 12 runs (4 atoms, 847 k-points): 4 to 7 s each on 4 vCPUs (AMD EPYC), summing to 59 s.", "r²SCAN single point, 176 runs: from 6 s (8 atoms, 320 k-points) to 34 s (24 atoms, 132 k-points) on 16 vCPUs (AMD EPYC), summing to 53 min.", "Together these used 14 vCPU-hours."]}}